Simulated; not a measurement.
{"formula": "TbCo9Si4", "space_group": "I4/mcm", "property": "orbital make-up of the electronic states", "method": {"name": "r²SCAN, with Löwdin's projections of the states", "program": "our DFT code", "known_error": "In our tests on 61 crystals, our DFT code and VASP agreed within 0.05 eV on a centre and 1 point on a share nine times in ten, but another choice of orbitals often changes a share by 10 to 60% of itself, and typically moves a centre by 0.1 eV, or by 0.3 for an early metal's d and 0.7 for a metal's p."}, "notes": ["Our DFT code projects the states on free atoms' orbitals, made orthogonal by Löwdin's method, and our own script averages over energy, so counts and shares are approximate.", "A shell's centre is the mean energy of the middle 80% of its filled states, over all its element's atoms, and its marks are the means around their 10% and 90% points. Its count includes its share of the bonds, so a formally empty shell has one too.", "Energies are from the Fermi level, and states are counted down to −12 eV, or −17 for Tb 5d and Si 3p. A shell may have gaps between its marks, so its centre is a mean and needn't be a level. Weight in a distant band can pull a mark far out, and the centre too.", "Densities of states are of both spins, and are converged to about 5%, except beside narrow peaks and in dips. Those at the Fermi level are averaged over about 0.1 eV, so beside a steep edge they take in its tail.", "The rest of the states lies in shells that aren't named, such as most elements' outer s, or in no orbital, as between the atoms. Most metals' empty p shells aren't projected on, so their neighbours' counts and shares take in part of that weight.", "The d shell of Tb is wide enough to take in part of the neighbours' states, so its weight in the filled states and at the Fermi level can be too high.", "The remaining notes are on the crystal's structure and ground state.", "Tb is calculated as trivalent, with its 4f electrons held in the core, so their moment and levels are left out. Its PAW file is pslibrary's, regenerated with an added f projector that was set by agreement with VASP.", "r²SCAN puts the magnetic metals Cr, Fe and Co too low in energy beside many of their compounds, so one that has been made can seem unstable, most of all where that element is among its competing phases.", "r²SCAN can give a metal moments that are too large, or that the real one lacks, and can choose the wrong order."], "values": {"filled_shells": {"Tb 5d": {"electrons_per_atom": 2.3, "centre_eV": -3.03, "lower_mark_eV": -7.8, "upper_mark_eV": -0.6}, "Co 3d": {"electrons_per_atom": 7.9, "centre_eV": -2.44, "lower_mark_eV": -4.7, "upper_mark_eV": -0.7}, "Si 3p": {"electrons_per_atom": 3.1, "centre_eV": -4.46, "lower_mark_eV": -7.2, "upper_mark_eV": -1.5}}, "states_at_the_fermi_level_per_eV_per_atom": 0.34, "mean_states_per_eV_per_atom_in_ranges_from_the_fermi_level": {"−1.5 to 0 eV": 1.09, "−0.3 to 0 eV": 0.64, "0 to 0.3 eV": 0.49, "0 to 1.5 eV": 0.68}, "shares_at_the_fermi_level_percent": {"Co 3d": 63, "Si 3p": 18, "Tb 5d": 8, "the rest": 12}, "states_at_the_fermi_level_per_eV_per_atom_of_its_element": {"Tb 5d": 0.36, "Co 3d": 0.33, "Si 3p": 0.21}}, "structure": {"cell": {"a": 7.647, "c": 11.54}, "sites": [["Tb", "4a", 0, 0, 0.25], ["Co", "4d", 0, 0.5, 0], ["Co", "16k", 0.0684, 0.1961, 0], ["Co", "16l", 0.1296, 0.6296, 0.3194], ["Si", "16l", 0.1673, 0.6673, 0.1247]], "relaxed_in": "r²SCAN", "starting_structure": "a measured one from the Crystallography Open Database"}, "ground_state": {"method": "r²SCAN", "program": "our DFT code", "energy_above_hull_meV_per_atom": 7, "magnetic_order_without_4f_moments": "ferromagnetic"}, "notes_on_the_results": {"notes": ["Within 1.5 eV of the Fermi level the density of states, per eV and atom and averaged over about 0.1 eV, is highest (1.50) at −1.30 eV. Within 1.5 eV of the Fermi level it is lowest (0.33) at +0.05 eV."]}, "run_times": {"this_property": ["Our DFT code, r²SCAN single point with density of states (28 atoms, 6×6×6 k-mesh, 12×12×12 k-mesh for the density of states, spin-polarised): 3.2 min on 16 vCPUs (AMD EPYC)."]}}